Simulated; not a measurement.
{"formula": "CsSm(CO3)2", "space_group": "C2/c", "property": "point defect", "of": {"defect": "O vacancy", "site": ["O", "8f", 0.2438, 0.4671, 0.3742]}, "method": {"name": "DD-RSH-CAM supercell at one k-point, with the atoms held where r²SCAN left them after a search in PBEsol, and corrected for its size", "program": "VASP 6.6.1, with our DFT code for the band gap and the permittivities, and pydefect 0.10.1 for the correction", "known_error": "Seven anion vacancies' levels were 0.2 eV from measured ones on average."}, "notes": ["Charges from +2 to −2 were calculated, in a supercell of 80 atoms whose images lie 9.5 Å apart. There, at one mean-value k-point, away from Γ, VASP relaxed twelve defect structures with PBEsol, and then, with r²SCAN, the best at each charge that the defect held. A relaxation stops, often at its first step in the second functional, once it is predicted to gain under 4 meV more in the first or 8 meV in the second, and that gain is counted. One that runs out of steps may have up to 50 meV left. The size correction (after Kumagai and Oba) uses a static permittivity of 7.7 to 8.0 by axis. Of three sites it is on the one that is lowest at a charge of +2, by 1.23 and 1.32 eV in PBEsol. Its other charges were started only there, and on another site its levels may differ.", "VASP then ran DD-RSH-CAM on five of the defect's structures and on the perfect cell, with the atoms held. Those are the states that were stable in r²SCAN or might become so, and the hybrid hasn't tested any other charge. The valence-band top is the perfect cell's highest level, moved by r²SCAN's step from its k-point to the true top, and the gap of 8.8 eV is DD-RSH-CAM's by our DFT code. The 4f electrons of Sm are held in the core, so any band edge, level or trapping that they would bring is left out. DD-RSH-CAM's share of exact exchange falls from 100% at short range to 36% at long range, which is the inverse of the crystal's electronic permittivity, and is half way between at 0.4 Å.", "Only the nearest neighbours are listed, so longer bonds may be left out.", "The remaining notes are on the crystal's structure and ground state.", "Sm is calculated as trivalent, with its 4f electrons held in the core, so their moment and levels are left out. Its PAW file is pslibrary's, regenerated with an added f projector that was set by agreement with VASP.", "Sm's empty 4f level may really lie below the conduction band, and narrow the gap.", "The gap in r²SCAN is usually too narrow, unless a real 4f level lies inside it."], "caution": "Some of these results are doubtful; see the notes after them.", "structure": {"cell": {"a": 9.132, "b": 9.396, "c": 7.411, "beta": 111.13}, "sites": [["Cs", "4e", 0, 0.1, 0.25], ["Sm", "4e", 0, 0.5951, 0.25], ["C", "8f", 0.2207, 0.3739, 0.2401], ["O", "8f", 0.0855, 0.3811, 0.0971], ["O", "8f", 0.1779, 0.2202, 0.753], ["O", "8f", 0.2438, 0.4671, 0.3742]], "relaxed_in": "r²SCAN", "starting_structure": "a calculated one from the Alexandria database"}, "values": {"host_band_gap_eV": 8.8, "stable_charges": [2, 0, -1, -2], "transition_levels": [{"charges": "+2/0", "above_valence_band_eV": 4.79, "below_conduction_band_eV": 4.0}, {"charges": "0/-1", "above_valence_band_eV": 7.58, "below_conduction_band_eV": 1.22}, {"charges": "-1/-2", "above_valence_band_eV": 8.46, "below_conduction_band_eV": 0.33}]}, "ground_state": {"method": "r²SCAN", "program": "our DFT code", "energy_above_hull_meV_per_atom": 13, "magnetic_order_without_4f_moments": "none"}, "notes_on_the_results": {"notes": ["As the Fermi level rises through the gap, the defect's charge goes from +2 to 0, then −1, then −2. (+2/0) lies 4.79 eV above the valence-band top and 4.00 eV below the conduction-band bottom. It takes more than one electron at once (negative U), and there the charge +1 lies 0.15 eV higher. (0/−1) lies 7.58 eV above the valence-band top and 1.22 eV below the conduction-band bottom. (−1/−2) lies 8.46 eV above the valence-band top and 0.33 eV below the conduction-band bottom.", "Counting from the valence-band top, the study from r²SCAN's energies, in HSE06's gap of 6.0 eV, has (+2/0) at 2.70 eV; (0/−1) at 5.48 eV. That puts (+2/0) 3.35 eV and (0/−1) 0.56 eV below HSE06's conduction-band bottom.", "At a charge of +2, one C atom nearby moves 1.3 Å away from the site, and then has 3 O at 1.23 to 1.43 Å. At a charge of 0, its nearest C (at first 1.28 Å away) moves about 0.2 Å inwards. At a charge of −1, with one unpaired electron and 53% of the atoms' spin on one C, its nearest C (at first 1.28 Å away) moves about 0.2 Å inwards. At a charge of −2, its nearest C (at first 1.28 Å away) moves about 0.25 Å inwards.", "At a charge of +2, DD-RSH-CAM leaves a force of 1.6 eV/Å, net of any in the perfect cell, on an atom, so that state might gain up to some tenths of an eV by relaxing.", "In the study in r²SCAN, the last electron at a charge of −1 and −2 is bound hardly more deeply, if at all, than one that traps itself in the perfect crystal, which gains 0.79 eV with its self-interaction avoided. So it may belong or pass to the host, and those charges may not be stable. In our tests on nine oxides of Zn, Cd or main-group metals, DD-RSH-CAM's gap was always wider than the measured one, by 0.7 eV on average. So this gap may be too wide, and levels may lie nearer one edge or both than is given.", "The remaining notes are on the crystal's structure and ground state.", "The crystal lies 13 meV per atom above another structure of this formula, one built by analogy with a form of CsPrC₂O₆, in space group P-1."]}, "run_times": {"this_property": ["Our DFT code, r²SCAN DFPT permittivity and Born charges with their ground state (20 atoms, 36 k-points): 1.9 min on 16 vCPUs (Intel Xeon).", "Our DFT code, RPA@r²SCAN dielectric matrix at one q-point with its ground state (20 atoms, 2 k-points, 1,237 empty bands, 150 eV screening cutoff): 29 s on 16 vCPUs (Intel Xeon).", "Our DFT code, DD-RSH-CAM single point (20 atoms, 18 k-points): 61 s on 16 vCPUs (Intel Xeon).", "Our DFT code, DD-RSH-CAM's screened stand-in single point with band energies (20 atoms, 18 k-points, bands at 1 k-point): 65 s on 16 vCPUs (Intel Xeon).", "Our DFT code, r²SCAN single point (20 atoms, 36 k-points): 16 s on 4 vCPUs (Intel Xeon).", "Our DFT code, HSE06 single point with band energies (20 atoms, 18 k-points, bands at 1 k-point): 37 s on 16 vCPUs (AMD EPYC).", "Our DFT code, r²SCAN single point with band energies (20 atoms, 63 k-points, bands at 4 k-points): 33 s on 4 vCPUs (Intel Xeon).", "Our DFT code, r²SCAN DFPT Γ-point phonons, permittivity and Born charges with their ground state (20 atoms, 36 k-points): 3.6 min on 16 vCPUs (AMD EPYC).", "pydefect, finite-size charge corrections, 18 runs: 2 to 4 s each on 4 vCPUs (AMD EPYC), summing to 48 s.", "Its runs, timed or not, include those on the perfect crystal, and the semilocal search for the defect's structures."]}}